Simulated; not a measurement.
{"formula": "RbYTe2", "space_group": "P6_3/mmc", "property": "electronic permittivity and Born charges", "method": {"name": "HSE06 perturbation theory, with the ions held, on the structure from r²SCAN+rVV10", "program": "dft", "known_error": "In our tests of HSE06 on 19 crystals without moments, the electronic permittivity was typically 2% from the measured one, and at worst 35% too low."}, "notes": ["The indices and the reflectance, at normal incidence, hold well below the gap and above the vibrations, and the polarisability is by Clausius and Mossotti's relation. A single permittivity is a mean over directions, and the single index and the reflectance follow from the mean electronic permittivity. The principal indices are listed lowest first, and the birefringence is their spread.", "Tensors have x along a and y in the plane of a and b, and a Born tensor is that of the atom at its site's listed position, with a row for each direction of the field.", "The structure's stability wasn't tested in HSE06.", "The values leave out spin–orbit coupling.", "The remaining notes are on the crystal's structure and ground state.", "The gap in r²SCAN+rVV10 is typically 20 to 30% too narrow, by our tests.", "With spin–orbit coupling a gap in r²SCAN+rVV10 is usually too narrow, so it needn't be nearer the real one than the gap without."], "values": {"electronic_permittivity": 5.61, "refractive_index": 2.37, "principal_refractive_indices": [2.168, 2.462, 2.462], "birefringence": 0.294, "reflectance_below_the_gap": 0.165, "electronic_polarisability_Å3_per_formula_unit": 21.3, "electronic_permittivity_tensor": [[6.06, 0, 0], [0, 6.06, 0], [0, 0, 4.7]], "born_charges_e": [{"site": "Rb", "mean": 1.28, "tensor": [[0.98, 0, 0], [0, 0.98, 0], [0, 0, 1.9]]}, {"site": "Y", "mean": 3.3, "tensor": [[4.15, 0, 0], [0, 4.15, 0], [0, 0, 1.61]]}, {"site": "Te", "mean": -2.29, "tensor": [[-2.56, 0, 0], [0, -2.56, 0], [0, 0, -1.76]]}]}, "structure": {"cell": {"a": 4.48, "c": 16.929}, "sites": [["Rb", "2c", "1/3", "2/3", 0.25], ["Y", "2a", 0, 0, 0], ["Te", "4f", "1/3", "2/3", 0.6009]], "relaxed_in": "r²SCAN+rVV10", "starting_structure": "a calculated one from the Materials Project"}, "ground_state": {"method": "r²SCAN+rVV10", "program": "dft", "energy_above_hull_meV_per_atom": 0, "magnetic_order": "none"}, "run_times": {"this_property": ["HSE06 single point (8 atoms, 32 k-points): 14 s on 16 vCPUs (AMD EPYC).", "HSE06 DFPT permittivity and Born charges with their ground state (8 atoms, 32 k-points, 128-point k-mesh for the field's response in a reduced basis, 200-point k-mesh for the sum of the electric susceptibility, 9-point k-mesh for the exact exchange in that response): 13 min on 32 vCPUs (AMD EPYC).", "Together these used 7.0 vCPU-hours."]}}